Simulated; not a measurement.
{"property": "adsorption energy", "adsorbate": "NMe2Pr", "adsorbate_name": "N,N-dimethylpropylamine", "adsorbate_formula": "C5H13N", "surface": "α-cristobalite SiO₂(101) with 4.9 single silanols per nm²", "series": ["Adsorption of NMe2Pr on the metals, nitrides and oxides that meet in selective deposition, changing the surface"], "definition": "The energy of the slab with one adsorbate, less those of the relaxed clean slab and the free adsorbate, so that a negative one means binding. It has no zero-point, thermal or spin–orbit term.", "method": "Plane-wave PAW DFT, with a dipole correction and Gaussian smearing of 0.01 eV, extrapolated to none. r²SCAN+rVV10 relaxed the slabs at a cutoff of 570 eV with the Γ point. rev-vdW-DF2, RPBE-D3, HSE06-D3 and ωB97M-V are self-consistent single points on those structures, at 510 eV (570 for ωB97M-V). D3 is the dftd3 library's, with zero damping for RPBE and Becke–Johnson damping for HSE06. The free adsorbate is in a box, at Γ, relaxed from a conformer that the learned potential OrbMol chose. The DFT code's cutoffs are the middle of a smooth edge, and its single points have its search for lower electronic states. The slab's runs have no spin, and that with the adsorbate was tested for a magnetic state.", "slab": "The slab was cut from the bulk crystal, with two sheets of tetrahedra. Its lowest layers are held at the bulk's places, and their cut bonds are capped with H. Its top was annealed with the learned potential PET-MAD-S 1.6, and r²SCAN+rVV10 then chose among several forms. Its cell has 64 O, 32 Si and 16 H, and one adsorbate on one side, which is 0.61 per nm².", "search": "The learned potential PET-MAD with D3 and another learned potential proposed poses from 240 starts and 48 further moves. DFT took a few steps in 10 trials, and went on to relax 5. The search was for the whole molecule, and didn't look for its reactions, whose products may lie much lower. Starts were put in contact, so a barrier may lie between the gas and a structure here.", "known_errors": "Against 14 measured energies of small molecules on hydroxylated silica, r²SCAN+rVV10 failed our check. It missed them by 0.51 eV on average (95% of their mean), mostly binding too strongly, and changes between like cases by 0.30 eV (326%). The other methods' errors in the energies were 83% in rev-vdW-DF2, 78% in RPBE-D3, 101% in HSE06-D3 and 93% in ωB97M-V. All but one of those cases set a powder against the best site of a small patch of glass, which has deep hollows and strained Si. They leave out additions across a Si–O bond, by a rule made after the first results. On quartz, the one crystal, r²SCAN+rVV10's error was 5%. In 76 adsorptions of molecules on silicon and, less often, its oxide and nitride, mostly weak ones, the mean differences from our values corrected to CCSD(T) were 8% (0.05 eV) for r²SCAN+rVV10, 10% for rev-vdW-DF2, 12% for ωB97M-V, 15% for RPBE-D3 and 17% for HSE06-D3. In 70 random cases, two searches that were at least as thorough as this one differed by over 0.05 eV in five (by up to 1.2 eV, or about 50%), and in a sixth only one of them found a minimum with the molecule whole. So a lower structure is missed in a few per cent or more. In 25 cases, 1.3 to 2 times the area moved the energy by 0.02 eV on average (1%), and 0.19 at most. In 27 cases on nine crystalline faces, a slab half as thick again moved it by 0.01 eV on average (1%) and 0.08 at most, but on rutile TiO₂(110) the thickness moved it by up to 0.3 eV (12%).", "adsorption_energy_eV": {"r²SCAN+rVV10": -0.98, "rev-vdW-DF2": -0.91, "RPBE-D3": -0.93, "HSE06-D3": -0.98, "ωB97M-V": -0.93}, "agreement": "The 5 functionals agree on the sign. They span 0.07 eV, or 7% of r²SCAN+rVV10's value.", "log10_of_the_desorption_rate_per_s": {"about": "Only an estimate, which takes the binding energy for the barrier. Its prefactor of 1e16 per second is assumed, and could be off by two or three powers of ten. Each 0.1 eV of error in the energy is about another, and r²SCAN+rVV10 mostly binds too strongly, so the true rate is probably higher, and may lie outside the range. A reaction may come first.", "150 °C": {"r²SCAN+rVV10": 4, "range_over_the_functionals": [4, 5]}, "300 °C": {"r²SCAN+rVV10": 7, "range_over_the_functionals": [7, 8]}}, "in_r²SCAN+rVV10": {"geometry": {"about": "A bond here is a distance within 0.4 Å of the sum of two covalent radii, or 0.3 Å with H.", "binding": "No atom of it is within bonding distance of the surface. It accepts 1 hydrogen bond.", "hydrogen_bonds_ang": [{"surface O–H···N": 1.59}], "height_of_its_lowest_C_over_the_outermost_O_ang": 1.19, "its_most_changed_bonds_free_and_adsorbed_ang": {"C–N": [[1.45, 1.466], [1.45, 1.465], [1.457, 1.472]]}, "largest_move_in_the_slab_but_for_H_ang": {"O": 0.36}, "shortest_distance_to_its_periodic_images_ang": 7.35}, "parts_of_the_energy_eV": {"straining_the_slab": 0.26, "straining_the_adsorbate": 0.03, "joining_the_two_in_those_shapes": -1.27}, "rVV10's_term_within_the_whole_eV": -0.31, "bader_charges_e": {"net_on_the_adsorbate's_atoms": 0.11, "at_its_closest_bonds_before_and_after": {"surface H (which had bonds to 1 O)": [0.62, 0.62], "adsorbate N (which had bonds to 3 C)": [-1.03, -1.05]}}, "dipole_of_the_free_adsorbate_debye": 0.45, "shift_of_the_vacuum_level_on_adsorption_eV": -0.51, "other_relaxed_structures": [{"binding": "No atom of it is within bonding distance of the surface. It accepts 1 hydrogen bond.", "energy_from_the_same_zero_eV": -0.94}, {"binding": "No atom of it is within bonding distance of the surface, and it has no ordinary hydrogen bond.", "energy_from_the_same_zero_eV": -0.51}], "structure": {"about": "In Å, from the slab's nearest atom, with z along the outward normal.", "cell_ang": [[12.857, 0.0, 0.0], [-2.052, 12.692, 0.0], [0.0, 0.0, 29.0]], "adsorbate": ["C 2.11 -1.26 1.57", "C 1.01 -1.59 2.57", "C -0.19 -0.67 2.49", "N -0.86 -0.63 1.18", "C -1.99 0.29 1.23", "C -1.31 -1.96 0.75", "H 3.00 -1.87 1.74", "H 2.41 -0.21 1.67", "H 1.79 -1.43 0.54", "H 0.70 -2.63 2.46", "H 1.40 -1.51 3.59", "H -0.93 -0.96 3.26", "H 0.12 0.36 2.72", "H -2.46 0.36 0.25", "H -2.75 -0.03 1.96", "H -1.64 1.29 1.52", "H -1.86 -1.87 -0.18", "H -1.97 -2.42 1.50", "H -0.46 -2.62 0.59"], "nearest_atoms_of_the_slab": ["H 0.00 0.00 0.00", "H 3.43 0.05 -0.20", "O -3.67 -0.89 -1.79", "O 0.44 0.46 -0.83", "O -1.18 -0.76 -2.62", "O 4.12 0.69 -0.35", "O 0.03 -4.06 -1.78", "O -2.51 1.44 -2.37", "O 1.17 -1.70 -2.27", "O 4.21 -2.86 -0.74", "H -2.12 3.50 -0.50", "Si -2.65 -0.11 -2.78", "H 5.10 -2.64 -0.42", "O -2.56 -4.20 -2.24", "H 0.42 2.74 -0.44", "Si 0.33 -0.30 -2.24", "O -3.05 3.50 -0.78", "O -5.22 -2.62 -0.45", "O -1.58 -5.76 -0.44", "Si -4.94 -1.89 -1.87", "Si -1.24 -5.06 -1.87", "O 0.12 3.66 -0.49", "H -5.04 -3.57 -0.41", "Si -3.31 2.84 -2.25", "Si 1.07 -3.24 -2.72"]}}, "orbital_levels_from_the_vacuum_eV": {"about": "A thin slab's edges differ from a thick crystal's, and may be those of either face. An empty level within 1.2 eV of the vacuum is left out.", "r²SCAN+rVV10": {"clean_slab_over_the_whole_zone": {"highest_filled": -8.31, "lowest_empty": -1.59}, "free_adsorbate": {"highest_filled": -5.09}, "with_the_adsorbate_on_the_mesh": {"highest_filled": -6.24, "shares_of_those_on_the_adsorbate": [0.79]}}, "HSE06": {"clean_slab_over_the_whole_zone": {"highest_filled": -9.17, "lowest_empty": -1.4}, "free_adsorbate": {"highest_filled": -5.82}, "with_the_adsorbate_on_the_mesh": {"highest_filled": -6.94, "shares_of_those_on_the_adsorbate": [0.8]}}}, "runs_below": "They are those on the slab with its adsorbate, and any that ran out of memory. The references' had like inputs, and are left out with their warnings. The first steps were stopped after six on purpose, which the DFT code can call a failure.", "run_times": ["relaxations with a learned potential, and not DFT (131 atoms): 20 s on one shared H100.", "search for poses with the learned potential PET-MAD-S 1.6.0 and D3 (131 atoms): 1,713 s on 16 vCPUs (AMD EPYC).", "r²SCAN+rVV10 first steps from several poses in the DFT code, 3 runs (131 atoms): 248 to 460 s each on 8 vCPUs (AMD EPYC, Intel Xeon).", "r²SCAN+rVV10 relaxation, 5 runs (131 atoms): 106 to 282 s each on 8 vCPUs (AMD EPYC, Intel Xeon).", "r²SCAN+rVV10 single point, 3 runs (131 atoms): 161 to 221 s each on 8 vCPUs (AMD EPYC).", "rev-vdW-DF2 and RPBE single points (131 atoms): 71 s on 8 vCPUs (Intel Xeon).", "HSE06 single point (131 atoms): 12 s on one H200.", "ωB97M-V single point (131 atoms): 25 s on one H200."]}